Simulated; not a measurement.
{"formula": "Hf2ON2", "space_group": "P1", "property": "relaxed structure and formation energy", "method": {"name": "r²SCAN", "program": "dft", "known_error": "On compounds other than oxides and halides in our tests, it missed measured formation enthalpies by 0.06 eV per atom and volumes by 1.6% on average. Its competing phases and elements may have used any of our builds. Put on one zero, their energies agreed within 0.13 meV per atom in nine of ten, but about one magnetic run in fifty ended in another state."}, "notes": ["A learned potential took the relaxation's first steps, and DFT finished it. No distortion of lower symmetry was looked for, except any that an order of spins or orbitals brings, so the crystal may be unstable against one.", "The values with spin–orbit coupling rest on a further run, with no atom moved. All the others leave it out.", "The hull is built from a list of measured and predicted phases of these elements, in the same method. Most of those were relaxed by a learned potential and then loosely by DFT, which in a few left the potential's cell as it was.", "In our tests the cohesive energies of 22 transition metals missed by 0.4 eV per atom on average, and a compound carries its elements' errors in proportion.", "A label such as Hf1 counts that element's sites, in the structure's order.", "The formation energy is relative to hcp Hf, O₂ molecules and N₂ molecules.", "The gap in r²SCAN is typically 20 to 30% too narrow, by our tests."], "structure": {"cell": {"a": 8.692, "b": 8.702, "c": 8.705, "alpha": 109.54, "beta": 109.41, "gamma": 109.31}, "sites": [["Hf", "1a", 0, 0, 0], ["Hf", "1a", 0.0002, 0.4879, 0.497], ["Hf", "1a", 0.032, 0.7676, 0.3163], ["Hf", "1a", 0.2169, 0.7326, 0.03], ["Hf", "1a", 0.2413, 0.5242, 0.2772], ["Hf", "1a", 0.2448, 0.0278, 0.7818], ["Hf", "1a", 0.2865, 0.3187, 0.5285], ["Hf", "1a", 0.4685, 0.2746, 0.2464], ["Hf", "1a", 0.5013, 0.0604, 0.5618], ["Hf", "1a", 0.5041, 0.552, 0.059], ["Hf", "1a", 0.5346, 0.7651, 0.8109], ["Hf", "1a", 0.7181, 0.2423, 0.0348], ["Hf", "1a", 0.7454, 0.5043, 0.7716], ["Hf", "1a", 0.7649, 0.0345, 0.2818], ["Hf", "1a", 0.7951, 0.8094, 0.5278], ["Hf", "1a", 0.9764, 0.2831, 0.7531], ["O", "1a", 0.2468, 0.0622, 0.5514], ["O", "1a", 0.2661, 0.9864, 0.016], ["O", "1a", 0.4724, 0.976, 0.7654], ["O", "1a", 0.4737, 0.8029, 0.0368], ["O", "1a", 0.5311, 0.5584, 0.3357], ["O", "1a", 0.702, 0.0085, 0.5033], ["O", "1a", 0.7346, 0.7462, 0.7268], ["O", "1a", 0.9818, 0.7715, 0.0522], ["N", "1a", 0.0165, 0.7563, 0.5538], ["N", "1a", 0.0204, 0.0654, 0.7915], ["N", "1a", 0.0254, 0.2447, 0.5177], ["N", "1a", 0.207, 0.2504, 0.2416], ["N", "1a", 0.226, 0.4827, 0.0092], ["N", "1a", 0.2884, 0.5734, 0.5521], ["N", "1a", 0.2961, 0.8005, 0.3135], ["N", "1a", 0.4857, 0.2937, 0.0072], ["N", "1a", 0.5178, 0.5204, 0.8175], ["N", "1a", 0.5227, 0.2813, 0.5074], ["N", "1a", 0.7169, 0.2603, 0.2937], ["N", "1a", 0.7607, 0.2909, 0.8215], ["N", "1a", 0.7819, 0.7835, 0.2664], ["N", "1a", 0.7899, 0.0287, 0.0453], ["N", "1a", 0.9761, 0.4908, 0.2299], ["N", "1a", 0.9912, 0.5409, 0.7499]], "relaxed_in": "r²SCAN", "before_relaxation": {"source": "a calculated one from the Materials Project", "space_group": "P1", "cell": {"a": 8.662, "b": 8.671, "c": 8.674, "alpha": 109.53, "beta": 109.4, "gamma": 109.31}, "sites": [["Hf", "1a", 0, 0, 0], ["Hf", "1a", 0.0002, 0.4881, 0.4969], ["Hf", "1a", 0.0325, 0.7683, 0.3169], ["Hf", "1a", 0.2167, 0.7331, 0.0304], ["Hf", "1a", 0.2416, 0.5247, 0.2777], ["Hf", "1a", 0.2449, 0.0279, 0.7821], ["Hf", "1a", 0.2868, 0.3191, 0.5291], ["Hf", "1a", 0.468, 0.2751, 0.2463], ["Hf", "1a", 0.5015, 0.0612, 0.5626], ["Hf", "1a", 0.5041, 0.5529, 0.0598], ["Hf", "1a", 0.5349, 0.7658, 0.8118], ["Hf", "1a", 0.7179, 0.2426, 0.035], ["Hf", "1a", 0.7457, 0.5053, 0.772], ["Hf", "1a", 0.7644, 0.0348, 0.2822], ["Hf", "1a", 0.7951, 0.8101, 0.5282], ["Hf", "1a", 0.9761, 0.2835, 0.7531], ["O", "1a", 0.2472, 0.0628, 0.5521], ["O", "1a", 0.2655, 0.9866, 0.0161], ["O", "1a", 0.4727, 0.9766, 0.7663], ["O", "1a", 0.4737, 0.803, 0.0374], ["O", "1a", 0.5311, 0.5592, 0.3357], ["O", "1a", 0.7022, 0.0094, 0.5042], ["O", "1a", 0.7352, 0.7471, 0.7275], ["O", "1a", 0.9818, 0.7716, 0.0525], ["N", "1a", 0.0167, 0.7567, 0.5542], ["N", "1a", 0.0204, 0.0658, 0.7916], ["N", "1a", 0.0253, 0.2452, 0.5179], ["N", "1a", 0.207, 0.251, 0.2418], ["N", "1a", 0.2257, 0.4832, 0.0096], ["N", "1a", 0.2888, 0.5739, 0.5526], ["N", "1a", 0.2962, 0.8011, 0.3141], ["N", "1a", 0.4853, 0.294, 0.0074], ["N", "1a", 0.5183, 0.5211, 0.8182], ["N", "1a", 0.5227, 0.2821, 0.5078], ["N", "1a", 0.7165, 0.2606, 0.2937], ["N", "1a", 0.7605, 0.2915, 0.8218], ["N", "1a", 0.7822, 0.7845, 0.2671], ["N", "1a", 0.7899, 0.0289, 0.0458], ["N", "1a", 0.9762, 0.4912, 0.2305], ["N", "1a", 0.9913, 0.5413, 0.7502]]}}, "values": {"formation_energy_eV_per_atom": -2.465, "energy_above_hull_meV_per_atom": 2, "cohesive_energy_eV_per_atom": 7.49, "band_gap_eV": 2.42, "gap_is_direct": false, "least_direct_gap_eV": 2.48, "density_g_per_cm3": 10.49, "volume_Å3_per_atom": 12.7, "magnetic_order": "none", "formation_energy_with_spin_orbit_eV_per_atom": -2.461, "band_gap_with_spin_orbit_eV": 2.4, "least_direct_gap_with_spin_orbit_eV": 2.48, "dimensions_of_bonding": 3, "is_polar": true, "nearest_neighbours_Å": {"Hf–N": 2.06, "Hf–O": 2.09}, "neighbours": {"Hf1": "3 N (1 at 2.06, 1 at 2.07 and 1 at 2.12 Å) and 3 O (1 at 2.15 and 2 at 2.31 Å)", "Hf2": "6 N at 2.13 to 2.27 Å", "Hf3 and Hf8": "4 N at 2.09 to 2.23 Å and 2 O at 2.13 to 2.24 Å", "Hf4, Hf6, Hf9, Hf11 and Hf15": "3 O at 2.09 to 2.24 Å and 3 N at 2.08 to 2.20 Å", "Hf5, Hf7, Hf12 and Hf16": "5 N at 2.10 to 2.24 Å and 1 O at 2.23 to 2.33 Å", "Hf10, Hf13 and Hf14": "4 N at 2.08 to 2.20 Å and 2 O at 2.23 to 2.35 Å", "O1, O2, O3, O4, O5, O6 and O7": "4 Hf at 2.09 to 2.35 Å", "O8": "4 Hf at 2.15 to 2.30 Å", "N1, N2, N3, N4, N5, N6, N8, N9, N10, N11, N12, N14, N15 and N16": "4 Hf at 2.06 to 2.27 Å", "N7 and N13": "4 Hf at 2.11 to 2.23 Å"}, "shortest_distances_of_other_pairs_Å": {"Hf–Hf": 3.17}, "lowest_mixture_of_other_formulas": [{"formula": "Hf3O3N2", "space_group": "Cmc2_1", "share_of_atoms": 0.533, "formation_energy_eV_per_atom": -2.988, "structure_is_from": "our own calculations"}, {"formula": "Hf3N4", "space_group": "Pnma", "share_of_atoms": 0.467, "formation_energy_eV_per_atom": -1.873, "structure_is_from": "the Materials Project"}], "energy_above_that_mixture_meV_per_atom": 2}, "notes_on_the_results": {"notes": ["Through its 0 to 3 O and 3 to 6 N, each Hf shares edges with 6 Hf, and corners with 6 Hf (Hf–N/O–Hf 119 to 130°).", "Another structure of this formula, one from the Materials Project in space group P1 too, lies 5 meV per atom below the crystal, which counts as a tie, and has nearly the same volume.", "No moments survive from a start with parallel spins.", "The band gap is indirect, from a point near k = (0.26, 0.27, −0.29) to Γ. The least direct gap lies at Γ. Here k is in the reciprocal axes of the conventional cell."]}, "run_times": {"relaxation_and_ground_state": ["The learned potential PET-MAD, first guess at the structure, which DFT may not use (40 atoms): 14 s on 4 vCPUs (AMD EPYC).", "r²SCAN single point, 3 runs (40 atoms): from 12 s (18 k-points) to 95 s (3×3×3 k-mesh, spin-polarised) on 16 vCPUs, summing to 3.0 min.", "r²SCAN relaxation (40 atoms, 3×3×3 k-mesh, 6 steps): 1.9 min on 16 vCPUs (Intel Xeon).", "r²SCAN single point with band energies, 3 runs (40 atoms, 3×3×3 k-mesh): from 22 s (bands at 15 k-points) to 71 s (bands at 120 k-points) on 16 vCPUs (AMD EPYC), summing to 2.4 min.", "r²SCAN+SOC single point with band energies (40 atoms, 18 k-points, bands at 15 k-points): 3.9 min on 16 vCPUs (Intel Xeon).", "Together these used 3.0 vCPU-hours."]}}